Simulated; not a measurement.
{"formula": "Na5Np3O12", "space_group": "P-62m", "property": "relaxed structure and formation energy", "method": {"name": "r²SCAN", "program": "dft", "known_error": "On compounds of Pa to Cm in our tests, with or without rVV10, it missed over 50 measured formation enthalpies by 0.07 to 0.08 eV per atom and 147 volumes by 2.2% on average."}, "notes": ["A learned potential took the relaxation's first steps, and DFT finished it. No distortion of lower symmetry was looked for, except any that an order of spins or orbitals brings, so the crystal may be unstable against one.", "The values with spin–orbit coupling rest on a further run, with no atom moved and the spins started along c. All the others leave it out. With Pa to Cm we haven't tested the coupling's effect on the formation energy against measurement, and it can differ much between functionals and between programs.", "The hull is built from a list of measured and predicted phases of these elements, in the same method. Most of those were relaxed by a learned potential and then loosely by DFT, which in a few left the potential's cell as it was.", "In our tests the cohesive energies of Th to Cm missed by up to 1 eV per atom.", "A label such as Na1 counts that element's sites, in the structure's order.", "The formation energy is relative to bcc Na, α-Np and O₂ molecules.", "Our list of phases has no other structure of this formula, so none was compared.", "A partly filled 5f shell has several states in r²SCAN, and a calculation can end in one that is up to 0.1 eV per atom above the lowest, with another gap and another ranking of the magnetic orders.", "The moments on neptunium are the spins alone, without the orbital moment, which opposes the spin and is usually as large or larger. The real moments on neptunium, and their order, may be quite different, or they may vanish.", "Neptunium has no stable isotope, so this crystal is radioactive.", "r²SCAN can give a metal moments that are too large, or that the real one lacks, and can choose the wrong order."], "caution": "Some of these results are doubtful; see the notes after them.", "values": {"formation_energy_eV_per_atom": -2.623, "energy_above_hull_meV_per_atom": 33, "cohesive_energy_eV_per_atom": 5.25, "band_gap_eV": 0.0, "states_at_fermi_level_per_eV_per_atom": 0.73, "unenhanced_sommerfeld_coefficient_mJ_per_K2_per_mol_of_atoms": 1.71, "density_g_per_cm3": 6.16, "volume_Å3_per_atom": 13.73, "magnetic_order": "antiferromagnetic", "kind_of_order_is_decided_in_this_method": false, "net_moment_μB_per_formula_unit": 0.0, "formation_energy_with_spin_orbit_eV_per_atom": -2.664, "band_gap_with_spin_orbit_eV": 0.0, "states_at_fermi_level_with_spin_orbit_per_eV_per_atom": 0.73, "dimensions_of_bonding": 3, "is_polar": false, "nearest_neighbours_Å": {"Np–O": 1.87, "Na–O": 2.31}, "neighbours": {"Na1": "9 O (6 at 2.54 and 3 at 2.78 Å)", "Na2": "7 O (1 at 2.31, 2 at 2.47 and 4 at 2.52 Å)", "Np": "6 O (2 at 1.87 and 4 at 2.15 Å, the nearest two 177° apart) [NpO₆ octahedron, uneven bonds, angles 73 to 107°]", "O1": "2 Np at 2.15 Å and 3 Na (1 at 2.31 and 2 at 2.78 Å)", "O2": "2 Np at 2.15 Å (107° apart) and 2 Na at 2.47 Å", "O3": "1 Np at 1.87 Å and 4 Na (2 at 2.52 and 2 at 2.54 Å)"}, "shortest_distances_of_other_pairs_Å": {"Na–Na": 3.41, "Np–Np": 3.46, "Na–Np": 3.48}, "lowest_mixture_of_other_formulas": [{"formula": "Na2NpO4", "space_group": "Pbam", "share_of_atoms": 0.7, "formation_energy_eV_per_atom": -2.678, "structure_is_by_analogy": true}, {"formula": "Na2Np2O7", "space_group": "C2/m", "share_of_atoms": 0.275, "formation_energy_eV_per_atom": -2.841, "structure_is_by_analogy": true}, {"formula": "O2", "space_group": "C2/m", "share_of_atoms": 0.025, "formation_energy_eV_per_atom": -0.028, "structure_is_from": "the Materials Project"}], "energy_above_that_mixture_meV_per_atom": 33}, "structure": {"cell": {"a": 9.569, "c": 3.462}, "sites": [["Na", "2c", "1/3", "2/3", 0], ["Na", "3f", 0.291, 0, 0], ["Np", "3g", 0.6655, 0, 0.5], ["O", "3f", 0.5327, 0, 0], ["O", "3f", 0.799, 0, 0], ["O", "6k", 0.216, 0.4421, 0.5]], "relaxed_in": "r²SCAN", "before_relaxation": {"source": "a calculated one from the Alexandria database", "space_group": "P-62m", "cell": {"a": 9.779, "c": 3.473}, "sites": [["Na", "2c", "1/3", "2/3", 0], ["Na", "3f", 0.2942, 0, 0], ["Np", "3g", 0.6674, 0, 0.5], ["O", "3f", 0.5365, 0, 0], ["O", "3f", 0.7984, 0, 0], ["O", "6k", 0.2153, 0.44, 0.5]]}}, "notes_on_the_results": {"notes": ["The states at the Fermi level are averaged over about 0.1 eV. Its bands overlap so little that this average may be what gives it most of them, so they and the Sommerfeld coefficient are only rough.", "Through its 9 O, Na1 shares faces with 5 Na, edges with 6 Np, and corners with 9 Na. Through its 7 O, Na2 shares faces with 2 Na, edges with 2 Na and 4 Np, and corners with 6 Na and 2 Np. Through its 6 O, Np shares edges with 8 Na and 2 Np, and corners with 2 Na.", "The relaxed crystal is itself among the listed phases, one from Alexandria.", "The magnetic order is undecided, since the lowest states are too close to rank with confidence.", "Any gap is under 0.05 eV, as the valence and conduction bands touch or nearly do. r²SCAN puts the filled 5f levels of neptunium too high and the empty ones too low, which can close a gap. Such salts are usually insulators, so the real crystal may well have a gap."]}, "run_times": {"relaxation_and_ground_state": ["The learned potential PET-OMat, first guess at the structure, which DFT may not use (20 atoms): 13 s on 4 vCPUs (AMD EPYC).", "r²SCAN single point, 7 runs: from 36 s (20 atoms, 63 k-points, spin-polarised) to 8.3 min (40 atoms, 189 k-points, spin-polarised) on 4 vCPUs, summing to 28 min.", "r²SCAN single point, 7 runs (spin-polarised): from 7 s (20 atoms, 63 k-points) to 61 s (40 atoms, 80 k-points, light settings) on one H100 GPU, summing to 2.5 min.", "r²SCAN single point, 6 runs (40 atoms, 80 k-points, spin-polarised, light settings): 23 s to 7.1 min each on 16 vCPUs, summing to 21 min.", "r²SCAN relaxation, 2 runs (spin-polarised): 92 s (20 atoms, 176 k-points, 6 steps) and 2.2 min (40 atoms, 189 k-points, 4 steps) on 16 vCPUs (AMD EPYC).", "r²SCAN single point with band energies (40 atoms, 189 k-points, bands at 68 k-points, spin-polarised): 3.4 min on 16 vCPUs (AMD EPYC).", "r²SCAN single point with density of states (40 atoms, 45 k-points, 360-point k-mesh for the density of states, spin-polarised): 50 s on 16 vCPUs (AMD EPYC).", "r²SCAN+SOC single point with density of states (40 atoms, 45 k-points, 360-point k-mesh for the density of states): 35 s on one H100 GPU.", "Together these used 9.5 vCPU-hours and 3.1 min of an H100."]}}